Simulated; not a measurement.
{"formula": "ZrSiO4", "space_group": "I4_1/a", "property": "point defect", "of": {"defect": "Si vacancy"}, "method": {"name": "HSE06 supercell at one k-point, with the atoms held where r²SCAN left them after a search in PBEsol, and corrected for its size", "program": "VASP 6.6.1, with our DFT code for the band gap and the permittivities, and pydefect 0.10.1 for the correction", "known_error": "This sort of defect wasn't checked systematically, but donors' levels deeper than 0.1 eV were 0.3 eV from measured ones on average, and anion vacancies' 0.5 eV."}, "notes": ["Charges from +4 to −4 were calculated, in a supercell of 96 atoms whose images lie 9.5 Å apart. There, at one mean-value k-point, away from Γ, VASP relaxed 60 defect structures with PBEsol, and then, with r²SCAN, the best at each charge that the defect held. A relaxation stops, often at its first step in the second functional, once it is predicted to gain under 4 meV more in the first or 8 meV in the second, and that gain is counted. One that runs out of steps may have up to 50 meV left. The size correction (after Kumagai and Oba) uses a static permittivity of 13.6 to 15.6 by axis.", "Each charge's spin was chosen at a k-point that splits degenerate levels, and in PBEsol unless another came close there, so a higher one may be the true one. Only the nearest neighbours are listed, so longer bonds may be left out.", "The remaining notes are on the crystal's structure and ground state.", "The measured crystal that matches it was made under high pressure, and may be only metastable at normal pressure.", "A real form can lie above another if it is made at high pressure or temperature. DFT can also misrank two forms, as r²SCAN puts rutile above anatase, and hcp Co above bcc.", "The gap in r²SCAN is typically 20 to 30% too narrow, by our tests."], "caution": "Some of these results are doubtful; see the notes after them.", "structure": {"origin_choice": 2, "cell": {"a": 4.739, "c": 10.534}, "sites": [["Zr", "4a", 0, 0.25, 0.125], ["Si", "4b", 0, 0.25, 0.625], ["O", "16f", 0.1569, 0.0087, 0.2977]], "relaxed_in": "r²SCAN", "starting_structure": "a measured one from the Crystallography Open Database"}, "values": {"host_band_gap_eV": 5.98, "stable_charges": [3, 2, 0, -1, -4], "further_charges_may_be_stable": true, "transition_levels": [{"charges": "+3/+2", "above_valence_band_eV": 0.29, "below_conduction_band_eV": 5.68}, {"charges": "+2/0", "above_valence_band_eV": 1.64, "below_conduction_band_eV": 4.34}, {"charges": "0/-1", "above_valence_band_eV": 1.93, "below_conduction_band_eV": 4.04}, {"charges": "-1/-4", "above_valence_band_eV": 2.39, "below_conduction_band_eV": 3.59}]}, "ground_state": {"method": "r²SCAN", "program": "our DFT code", "energy_above_hull_meV_per_atom": 69, "magnetic_order": "none"}, "notes_on_the_results": {"notes": ["VASP then ran HSE06 on eight of the defect's structures and on the perfect cell, with the atoms held. Those are the states that were stable in r²SCAN or might become so, and the hybrid hasn't tested any other charge. The valence-band top is the perfect cell's highest level, moved by r²SCAN's step from its k-point to the true top, and the gap of 6.0 eV is HSE06's by our DFT code.", "A hybrid can put a charge's structures and spins in another order than r²SCAN does, and tends to favour bonds between anions. So any other one that r²SCAN had relaxed was to be repeated too, if by r²SCAN's differences of energy it would come within 0.2 eV of being stable in HSE06, within 0.5 eV at a charge that HSE06 hadn't yet run, or within 0.8 eV where it has more such bonds than r²SCAN's choice. That added two runs, at a charge of +3 and +2. For the charge of +2, a state with one more such bond and no unpaired electron lies 0.11 eV below the first one that HSE06 ran, and takes its place. r²SCAN had put it about as low as its own choice.", "As the Fermi level rises through the gap, the defect's charge goes from +3 to +2, then 0, then −1, then −4. (+3/+2) lies 0.29 eV above the valence-band top and 5.68 eV below the conduction-band bottom. (+2/0) lies 1.64 eV above the valence-band top and 4.34 eV below the conduction-band bottom. It takes more than one electron at once, but there the charge +1 lies 0.03 eV higher, so near that a negative U isn't shown. (0/−1) lies 1.93 eV above the valence-band top and 4.04 eV below the conduction-band bottom. (−1/−4) lies 2.39 eV above the valence-band top and 3.59 eV below the conduction-band bottom. It takes more than one electron at once (negative U), and there the charge −2 lies 0.04 eV higher and −3 lies 0.17 eV higher.", "Counting from the valence-band top, the study from r²SCAN's energies, in the same gap, has (+3/+2) at 0.63 eV; (+2/+1) at 1.33 eV; (+1/−1) at 1.85 eV; (−1/−4) at 2.36 eV.", "At a charge of −4, its 4 nearest O (at first 1.65 Å away) move about 0.25 Å outwards. At a charge of −1, with one unpaired electron and 91% of the atoms' spin on two O, one O atom nearby moves 1.0 Å, and then has 1 O at 1.34 Å. At a charge of 0, one O atom nearby moves 1.8 Å, into the empty site, and then has 2 O at 1.44 Å. At a charge of +2, one O atom nearby moves 1.3 Å towards the site, and then has 2 O at 1.40 to 1.43 Å, while one other O atom moves 1.3 Å towards the site, and 4 atoms have between them formed 3 O–O bonds of 1.40 to 1.43 Å. At a charge of +3, with three unpaired electrons and 77% of the atoms' spin on three O, one O atom nearby moves 1.2 Å, and then has 1 O at 1.25 Å, while one other O atom moves 1.1 Å, and 4 atoms have between them formed 2 O–O bonds of 1.25 to 1.32 Å.", "At a charge of +3, HSE06 leaves a force of 1.9 eV/Å, net of any in the perfect cell, on an atom, so that state might gain up to some tenths of an eV by relaxing.", "At a charge of −2 or above, the vacancy's holes can bond the anions around it in many ways. So further starting structures brought those anions together, or moved one towards the empty site. The most promising new structures, if any, were also relaxed in r²SCAN, and count where it finds them clearly lower. A still lower one isn't ruled out. That near the valence-band top, and at so high a charge, (+3/+2) may not lie in the gap at all, given the error of the correction for the cell's size.", "HSE06 often makes so wide a gap too narrow, by a few tenths of an eV or, in the widest, by over 2 eV, so levels may lie further from one edge or both than is given, and one just inside the true gap may be missed.", "The remaining notes are on the crystal's structure and ground state.", "The crystal lies 69 meV per atom above another structure of this formula, a measured one (COD 9005518) in space group I4_1/amd."]}, "run_times": {"this_property": ["Our DFT code, r²SCAN single point (12 atoms, 75 k-points): 5 s on 4 vCPUs (AMD EPYC).", "Our DFT code, HSE06 single point with band energies (12 atoms, 4×4×4 k-mesh, bands at 2 k-points): 21 s on 16 vCPUs (AMD EPYC).", "Our DFT code, r²SCAN single point with band energies (12 atoms, 147 k-points, bands at 4 k-points): 6 s on 4 vCPUs (AMD EPYC).", "Our DFT code, r²SCAN DFPT Γ-point phonons, permittivity and Born charges with their ground state (12 atoms, 75 k-points, further k-points of its own for the field's response): 12 s on 16 vCPUs (AMD EPYC).", "pydefect, finite-size charge corrections, 67 runs: 2 to 5 s each on 4 vCPUs, summing to 2.7 min.", "Its runs, timed or not, include those on the perfect crystal, and the semilocal search for the defect's structures."]}}